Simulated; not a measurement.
{"formula": "Ge2SiAs3", "space_group": "C2/m", "property": "electric field gradients and quadrupole couplings", "method": {"name": "r²SCAN+rVV10", "program": "dft", "known_error": "In our tests on 74 crystals, 83 quadrupole couplings of various elements lay typically 10% from the measured ones, and within 25% four times in five, though small ones can be far off."}, "notes": ["The gradients are for atoms at rest. Vzz is the tensor's principal value of largest size. A coupling is the size of eQVzz/h, for the isotope's tabulated quadrupole moment Q (Stone, IAEA, INDC(NDS)-0833, 2021). A site's number counts its element's sites in the structure's order."], "caution": "The crystal's structure or ground state is in some doubt; see the notes after the results.", "values": {"sites": {"Ge1": {"Vzz_1e21_V_per_m2": -3.38, "asymmetry": 0.06, "isotope": "73Ge", "quadrupole_coupling_size_MHz": 16.0, "highest_NQR_line_MHz": 2.67}, "Ge2": {"Vzz_1e21_V_per_m2": -4.88, "asymmetry": 0.16, "isotope": "73Ge", "quadrupole_coupling_size_MHz": 23.1, "highest_NQR_line_MHz": 3.84}, "Si": {"Vzz_1e21_V_per_m2": -0.82, "asymmetry": 0.52}, "As1": {"Vzz_1e21_V_per_m2": -8.74, "asymmetry": 0.32, "Vzz_axis": "at 54° to its shortest bond (to Ge)", "isotope": "75As", "quadrupole_coupling_size_MHz": 65.7, "highest_NQR_line_MHz": 33.4}, "As2": {"Vzz_1e21_V_per_m2": -11.1, "asymmetry": 0.34, "Vzz_axis": "at 57° to its shortest bond (to Si)", "isotope": "75As", "quadrupole_coupling_size_MHz": 83.6, "highest_NQR_line_MHz": 42.6}, "As3": {"Vzz_1e21_V_per_m2": -8.29, "asymmetry": 0.34, "Vzz_axis": "at 38° to its shortest bond (to Si)", "isotope": "75As", "quadrupole_coupling_size_MHz": 62.4, "highest_NQR_line_MHz": 31.8}}}, "structure": {"cell": {"a": 16.044, "b": 3.742, "c": 9.652, "beta": 104.11}, "sites": [["Ge", "4i", 0.0673, 0, 0.0931], ["Ge", "4i", 0.3684, 0, 0.5804], ["Si", "4i", 0.2604, 0, 0.7124], ["As", "4i", 0.0345, 0, 0.3311], ["As", "4i", 0.3354, 0, 0.319], ["As", "4i", 0.3435, 0, 0.9516]], "relaxed_in": "r²SCAN+rVV10", "starting_structure": "a calculated one from the Open Quantum Materials Database"}, "ground_state": {"method": "r²SCAN+rVV10", "program": "dft", "energy_above_hull_meV_per_atom": 2, "magnetic_order": "none"}, "notes_on_the_results": {"notes": ["By Löwdin's projections, As1's p orbital along the axis of Vzz holds 1.28 electrons, and the two across it 1.06 each on average; As2's p orbital along the axis of Vzz holds 1.32 electrons, and the two across it 1.05 each on average; As3's p orbital along the axis of Vzz holds 1.27 electrons, and the two across it 1.07 each on average. These counts move charge from anions to cations, so they compare only between sites with like neighbours, and to about 0.03 electron. In our tests such counts followed large changes of a gradient, but not always those of about 10%.", "The remaining notes are on the crystal's structure and ground state.", "At its size, the gap in r²SCAN+rVV10 is typically 20 to 40% too narrow, by our tests, and can be under half the real one."]}, "run_times": {"this_property": ["r²SCAN+rVV10 single point with electric field gradients (12 atoms, 144 k-points): 13 s on 16 vCPUs (AMD EPYC).", "r²SCAN+rVV10 single point (12 atoms, 144 k-points): 16 s on 16 vCPUs (AMD EPYC).", "Together these used 7.7 vCPU-minutes."]}}